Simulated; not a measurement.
{"formula": "FeCO3", "space_group": "R-3c", "property": "how the gap and the moments change with volume and pressure", "method": {"name": "a calculation under pressure, starting from the crystal as relaxed in PBEsol", "program": "our DFT code", "run_in": "PBEsol", "as_run": ["Our DFT code calculated the response to pressure, in PBEsol."], "in_general": "The crystal is held at 2% less and more volume, or 1% if its gap is narrow, with its shape and atoms relaxed, in the ground state's own method and magnetic order. The gap is that method's own, and not a hybrid's. No slope counts where the two sides differ widely, as when another band edge or spin state takes over. Our DFT code or VASP gives each cell's forces, stress, moments and levels. Our DFT code relaxes the atoms, and our own scripts do so for VASP, whose stress they correct for its cutoff. They also choose the cells and take differences."}, "structure": {"cell": {"a": 4.663, "c": 14.964}, "sites": [["Fe", "6b", 0, 0, 0], ["C", "6a", 0, 0, 0.25], ["O", "18e", 0.2769, 0, 0.25]], "relaxed_in": "PBEsol", "starting_structure": "a measured one from the Crystallography Open Database"}, "values": {"gap's_slope_with_the_logarithm_of_the_volume_in_eV": 0.99, "gap's_slope_with_pressure_in_meV_per_GPa": -8.6, "least_direct_gap's_slope_with_the_logarithm_of_the_volume_in_eV": 0.9, "growth_of_the_moments_for_1%_more_volume_in_%": 0.16, "bulk_modulus_under_hydrostatic_pressure_in_GPa": 115}, "notes_on_the_results": {"notes": ["Our DFT code calculated the response to pressure, in PBEsol.", "Under pressure: with 1% less and more volume (steps of 0.01 in ln V), and the shape and atoms relaxed, in the same magnetic order, the pressure changes by +1.18 and −1.13 GPa, which is a bulk modulus of 115 GPa. Each 1% of volume changes a by 0.19% and c by 0.63%.", "The PBEsol gap changes by −11 meV when squeezed and by +9 meV when stretched, so dE/d ln V is 0.99 eV and dE/dP is −8.6 meV per GPa.", "The least direct gap changes by −9 meV when squeezed and by +9 meV when stretched, so its dE/d ln V is 0.90 eV and its dE/dP is −7.8 meV per GPa.", "The integral of the spin density's size, which is 0.76 μB per atom, changes by −0.16% when squeezed and by +0.16% when stretched, so d ln m/d ln V is 0.16."]}, "run_times": {"this_calculation": ["Our DFT code, PBEsol relaxation in a fixed cell, 7 runs (20 atoms, 210 k-points, spin-polarised): from 19 s (1 step) to 79 s (5 steps) on 16 vCPUs, summing to 5.8 min.", "Our DFT code, PBEsol single point with band energies, 3 runs (20 atoms, 210 k-points, spin-polarised): from 26 s (bands at 200 k-points) to 37 s (bands at 181 k-points) on 16 vCPUs (AMD EPYC), summing to 90 s.", "Together these used 1.9 vCPU-hours."]}}